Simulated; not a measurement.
{"formula": "HfTiCo2Ir2Ga2", "space_group": "P-4m2", "property": "magnetic ground state among collinear orders", "method": {"name": "r²SCAN", "program": "dft", "known_error": "On metals of V to Ni other than oxides and halides in our tests, it told rightly whether a magnet has a net moment or is an antiferromagnet in 82 of 96, made strong magnets' net moments 14% too large on average, and gave moments to 13 of 22 that have no magnetic order. Its competing phases and elements may have used any of our builds. Put on one zero, their energies agreed within 0.13 meV per atom in nine of ten, but about one magnetic run in fifty ended in another state."}, "notes": ["The moments are spins alone, and a site's is that within a sphere whose radius is about 0.4 of its atom's shortest bond.", "The values with spin–orbit coupling rest on a further run, with no atom moved and the spins started along c. All the others leave it out.", "Plain r²SCAN's moments in the antiferromagnetic metals that we tested were about right where the measured ones are large, but 1 to 2 μB too high where those are about 2 μB or less. Plain r²SCAN also gives moments, small or large, to many metals that have no magnetic order."], "caution": "Some of these results are doubtful; see the notes after them.", "structure": {"cell": {"a": 4.302, "c": 6.135}, "sites": [["Hf", "1a", 0, 0, 0], ["Ti", "1c", 0.5, 0.5, 0.5], ["Co", "2g", 0, 0.5, 0.2608], ["Ir", "2g", 0, 0.5, 0.7399], ["Ga", "1b", 0.5, 0.5, 0], ["Ga", "1d", 0, 0, 0.5]], "relaxed_in": "r²SCAN", "starting_structure": "a calculated one from the Open Quantum Materials Database"}, "values": {"magnetic_order": "antiferromagnetic", "kind_of_order_is_decided_in_this_method": true, "net_moment_μB_per_formula_unit": 0.0, "site_moments_μB": {"Co": [1.47, -1.47], "Ir": [0.08, -0.08]}, "with_spin_orbit": {"sizes_of_spin_moments_μB": {"Co": 1.47}}, "without_it_on_the_same_k_points": {"sizes_of_spin_moments_μB": {"Co": 1.47}}, "list_of_orders": [{"order": "the ground state's order (spins opposed in all of the Co–Co pairs at 4.22 Å, all at 4.41 Å and none at 6.11 Å)", "energy_meV_per_magnetic_atom": -40}, {"order": "spins opposed in half of the Co–Co pairs at 4.22 Å, half at 4.41 Å and none at 6.11 Å", "energy_meV_per_magnetic_atom": -36}, {"order": "parallel spins", "energy_meV_per_magnetic_atom": 0}, {"order": "spins opposed in half of the Co–Co pairs at 4.22 Å, half at 4.41 Å and all at 6.11 Å", "energy_meV_per_magnetic_atom": 31}]}, "ground_state": {"method": "r²SCAN", "program": "dft", "energy_above_hull_meV_per_atom": 0}, "notes_on_the_results": {"notes": ["By their coarse meshes of k-points, the list's energies can be several meV off.", "Spins are opposed in all of the Co–Co pairs at 4.23 Å and in none at 4.30 Å. The spins form alternating (001) layers, 2.9 to 3.2 Å apart.", "This is the lowest state found from nine collinear starts. The list's distances and energies, per Co, are from rougher runs with fewer k-points, on the structure relaxed from parallel spins. With the two compared states relaxed and with the full k-points, this state lies 37 meV per Co below parallel spins. The list leaves out further states, from +35 up."]}}